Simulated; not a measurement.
{"formula": "NbRuPtZn", "space_group": "I-4m2", "property": "orbital make-up of the electronic states", "method": {"name": "r²SCAN, with Löwdin's projections of the states", "program": "our DFT code", "known_error": "In our tests on 61 crystals, our DFT code and VASP agreed within 0.05 eV on a centre and 1 point on a share nine times in ten, but another choice of orbitals often changes a share by 10 to 60% of itself, and typically moves a centre by 0.1 eV, or by 0.3 for an early metal's d and 0.7 for a metal's p."}, "notes": ["Our DFT code projects the states on free atoms' orbitals, made orthogonal by Löwdin's method, and our own script averages over energy, so counts and shares are approximate.", "A shell's centre is the mean energy of the middle 80% of its filled states, over all its element's atoms, and its marks are the means around their 10% and 90% points. Its count includes its share of the bonds, so a formally empty shell has one too.", "In our tests against measurement (in arXiv:1505.05245 and arXiv:2007.11150), r²SCAN put the d states of Zn and Cd 1.6 to 3.2 eV too high.", "Energies are from the Fermi level, and states are counted down to −12 eV, or −17 for Nb 4d and Zn 3d. A shell may have gaps between its marks, so its centre is a mean and needn't be a level. Weight in a distant band can pull a mark far out, and the centre too.", "Densities of states are of both spins, and are converged to about 5%, except beside narrow peaks and in dips. Those at the Fermi level are averaged over about 0.1 eV, so beside a steep edge they take in its tail.", "The rest of the states lies in shells that aren't named, such as most elements' outer s, or in no orbital, as between the atoms. Most metals' empty p shells aren't projected on, so their neighbours' counts and shares take in part of that weight.", "These states are calculated without spin–orbit coupling, which would split Pt 5d."], "structure": {"cell": {"a": 4.075, "c": 7.193}, "sites": [["Nb", "2a", 0, 0, 0], ["Ru", "2c", 0, 0.5, 0.25], ["Pt", "2d", 0, 0.5, 0.75], ["Zn", "2b", 0, 0, 0.5]], "relaxed_in": "r²SCAN", "starting_structure": "a calculated one from the Alexandria database"}, "values": {"filled_shells": {"Nb 4d": {"electrons_per_atom": 4.2, "centre_eV": -3.18, "lower_mark_eV": -6.2, "upper_mark_eV": -0.9}, "Ru 4d": {"electrons_per_atom": 7.5, "centre_eV": -2.32, "lower_mark_eV": -5.1, "upper_mark_eV": -0.9}, "Pt 5d": {"electrons_per_atom": 8.9, "centre_eV": -4.18, "lower_mark_eV": -5.9, "upper_mark_eV": -1.8}, "Zn 3d": {"electrons_per_atom": 9.9, "centre_eV": -7.45, "lower_mark_eV": -7.6, "upper_mark_eV": -6.6}}, "states_at_the_fermi_level_per_eV_per_atom": 0.34, "mean_states_per_eV_per_atom_in_ranges_from_the_fermi_level": {"−1.5 to 0 eV": 0.76, "−0.3 to 0 eV": 0.35, "0 to 0.3 eV": 0.37, "0 to 1.5 eV": 0.56}, "shares_at_the_fermi_level_percent": {"Nb 4d": 36, "Ru 4d": 31, "Pt 5d": 12, "Zn 3d": 1, "the rest": 20}, "states_at_the_fermi_level_per_eV_per_atom_of_its_element": {"Nb 4d": 0.5, "Ru 4d": 0.42, "Pt 5d": 0.17, "Zn 3d": 0.012}}, "ground_state": {"method": "r²SCAN", "program": "our DFT code", "energy_above_hull_meV_per_atom": 12, "magnetic_order": "none"}, "notes_on_the_results": {"notes": ["Within 1.5 eV of the Fermi level the density of states, per eV and atom and averaged over about 0.1 eV, is highest (1.78) at the lower end of that range. Within 1.5 eV of the Fermi level it is lowest (0.23) at +0.60 eV."]}, "run_times": {"this_property": ["Our DFT code, r²SCAN single point with density of states (4 atoms, 10×10×10 k-mesh, 19×19×19 k-mesh for the density of states): 49 s on 4 vCPUs (AMD EPYC)."]}}